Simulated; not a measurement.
{"formula": "SrAl2O4", "space_group": "C2", "property": "Pockels effect", "method": {"name": "r²SCAN perturbation theory for χ⁽²⁾, the Raman tensors, the Born charges and the vibrations at Γ, in a clamped cell at 0 K and at low optical frequency", "program": "The DFT code, with our own scripts for combining those by Veithen, Gonze and Ghosez's formula", "known_error": "In our tests on ten bulk crystals with gaps over 1.5 eV in r²SCAN, a main entry was typically 16% from the measured one and 0.6 to 1.3 times it, but three or four times off against films of AlN and GaN, and other entries were rougher."}, "notes": ["r is in Voigt's notation, with x along a, y along b and z normal to both. Symmetry gives the entries that aren't listed, and all change sign in the inverted crystal.", "Each largest value is over all polarisations of the light and directions of the field. The field's sense, which isn't given, is the one that makes r positive, and its parts' signs follow that.", "A field E changes the refractive index n by −n³rE/2.", "The electrons' and the ions' parts are given for the six largest entries only.", "The remaining notes are on the crystal's structure and ground state.", "The gap in r²SCAN is typically 20 to 30% too narrow, by our tests."], "caution": "The crystal's structure or ground state is in some doubt; see the notes after the results.", "values": {"largest_r_pm_per_V": 1.92, "largest_n3r_pm_per_V": 8.67, "largest_n3r_over_the_permittivity_along_the_field_pm_per_V": 0.95, "of_the_largest_r": {"light_polarised": "at θ = 48° from z and φ = 108° from x", "field": "at θ = 42° from z and φ = 110° from x", "electrons_part_pm_per_V": 0.33, "ions_part_pm_per_V": 1.59, "clamped_permittivity_along_the_field": 12.1, "vibrations_that_give_most": [{"frequency_cm-1": 72, "part_pm_per_V": 1.05, "kinetic_energy": "50% on O, 36% on Sr and 14% on Al"}, {"frequency_cm-1": 116, "part_pm_per_V": 0.46, "kinetic_energy": "57% on O, 23% on Sr and 20% on Al"}]}, "of_the_largest_n3r_over_the_permittivity": {"light_polarised": "at θ = 50° from z and φ = 115° from x", "field": "at θ = 62° from z and φ = 80° from x", "refractive_index": 1.653, "r_pm_per_V": 1.66, "electrons_part_pm_per_V": 0.26, "ions_part_pm_per_V": 1.4, "clamped_permittivity_along_the_field": 7.88, "vibrations_that_give_most": [{"frequency_cm-1": 116, "part_pm_per_V": 0.66, "kinetic_energy": "57% on O, 23% on Sr and 20% on Al"}, {"frequency_cm-1": 72, "part_pm_per_V": 0.38, "kinetic_energy": "50% on O, 36% on Sr and 14% on Al"}]}, "r_pm_per_V": {"r43": -1.37, "r22": -1.19, "r32": -1.01, "r12": -0.57, "r41": 0.52, "r63": 0.42, "r52": 0.41, "r61": 0.17}, "electrons_parts_pm_per_V": {"r43": -0.26, "r22": -0.05, "r32": -0.26, "r12": 0.04, "r41": 0.09, "r63": 0.09}, "ions_parts_pm_per_V": {"r43": -1.1, "r22": -1.14, "r32": -0.74, "r12": -0.61, "r41": 0.44, "r63": 0.34}, "refractive_indices_for_light_polarised": {"at θ = 32° from z and φ = 180° from x": 1.649, "along b": 1.658, "at θ = 58° from z and φ = 0° from x": 1.67}}, "measured": ["Measured on Sr(AlO2)2 (P21): refractive index 1.663 (at 589 nm, greatest principal value)."], "structure": {"cell": {"a": 8.974, "b": 5.069, "c": 8.502, "beta": 93.64}, "sites": [["Sr", "4c", 0.0126, 0, 0.2413], ["Al", "4c", 0.1659, 0.4799, 0.5529], ["Al", "4c", 0.1671, 0.5339, 0.9437], ["O", "2a", 0, 0.6722, 0], ["O", "2b", 0, 0.3044, 0.5], ["O", "4c", 0.1667, 0.6128, 0.7434], ["O", "4c", 0.1735, 0.1909, 0.9699], ["O", "4c", 0.1867, 0.7507, 0.4295]], "relaxed_in": "r²SCAN", "starting_structure": "a calculated one from the Materials Project"}, "ground_state": {"method": "r²SCAN", "program": "dft", "energy_above_hull_meV_per_atom": 15, "magnetic_order": "none"}, "notes_on_the_results": {"notes": ["The electrons' response keeps r²SCAN's own gap, which is about 4.9 eV on its k-mesh, though a mesh can miss the band edges. The cell is clamped, as above its acoustic resonances, so the part that a piezoelectric strain adds is left out.", "An assumed error of 0.06 eV/Å² in the force constants could change the largest r by about 0.20 pm/V.", "The product n³r is largest for about the same light and field as r.", "The remaining notes are on the crystal's structure and ground state.", "The crystal lies 15 meV per atom above another structure of this formula, a measured one (COD 2002284) in space group P2_1."]}, "run_times": {"this_property": ["r²SCAN DFPT Raman tensors and χ⁽²⁾ with their ground state (14 atoms, 18 k-points, 75-point k-mesh for the density and further k-points of its own for the field's response): 39 s on 16 vCPUs (AMD EPYC).", "r²SCAN DFPT Γ-point phonons, permittivity and Born charges with their ground state (14 atoms, 48 k-points, further k-points of its own for the field's response): 35 s on 16 vCPUs (AMD EPYC).", "Together these used 20 vCPU-minutes."]}}